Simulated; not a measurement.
{"formula": "CsSmSe2", "space_group": "R-3m", "property": "Bader charges", "method": {"name": "r²SCAN+rVV10, with Bader's analysis of the density", "program": "our DFT code", "known_error": "In our tests on ten compounds of lanthanides with 4f in the core, our DFT code's charge on the lanthanide was 0.03 to 0.08 e higher than VASP's, and no other element's differed by more."}, "notes": ["A Bader charge is not an oxidation state: in a salt it's usually smaller, and in an alloy it also counts how the atoms share the space.", "Our own script averages the atoms' charges, and gives any maximum of the density on a bond between two like atoms of a non-metal or metalloid to those atoms.", "The remaining notes are on the crystal's structure and ground state.", "Sm is calculated as trivalent, with its 4f electrons held in the core, so their moment and levels are left out. Its PAW file is pslibrary's, regenerated with an added f projector that was set by agreement with VASP.", "Sm's empty 4f level may really lie below the conduction band, and narrow the gap.", "The gap in r²SCAN+rVV10 is usually too narrow, unless a real 4f level lies inside it."], "structure": {"cell": {"a": 4.29, "c": 25.001}, "sites": [["Cs", "3a", 0, 0, 0], ["Sm", "3b", 0, 0, 0.5], ["Se", "6c", 0, 0, 0.23]], "relaxed_in": "r²SCAN+rVV10", "starting_structure": "a calculated one, made by putting other elements into a structure from the Materials Project or the Crystallography Open Database and relaxing it with the learned potential PET-OMat"}, "values": {"mean_charges_e": {"Cs": 0.77, "Sm": 1.89, "Se": -1.33}, "mean_basin_volumes_Å3": {"Cs": 37.4, "Sm": 18.9, "Se": 38.2}}, "ground_state": {"method": "r²SCAN+rVV10", "program": "our DFT code", "energy_above_hull_meV_per_atom": 0, "magnetic_order_without_4f_moments": "none"}, "run_times": {"this_property": ["Our DFT code, r²SCAN+rVV10 single point with Bader charges (4 atoms, 338 k-points): 15 s on 4 vCPUs (Intel Xeon)."]}}